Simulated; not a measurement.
{"formula": "CeAsS", "space_group": "Pnma", "property": "magnetic ground state among collinear orders", "method": {"name": "r²SCAN", "program": "dft", "known_error": "On compounds of Ce, Yb and the actinides in our tests, it told rightly whether a magnet has a net moment or is an antiferromagnet in 29 of 41, and gave moments to 30 of 43 that have no magnetic order."}, "notes": ["The moments are spins alone, and a site's is that within a sphere whose radius is about 0.4 of its atom's shortest bond.", "r²SCAN leaves the 4f electron of trivalent Ce at the Fermi level, which can make an insulator a metal. A partly filled 4f shell has several states in r²SCAN, and a calculation can end in one that is up to 0.1 eV per atom above the lowest.", "r²SCAN can give a metal moments that are too large, or that the real one lacks, and can choose the wrong order.", "The moment on Ce is the spin alone, without the orbital moment, which opposes the spin and is usually larger."], "caution": "Some of these results are doubtful; see the notes after them.", "values": {"magnetic_order": "antiferromagnetic", "kind_of_order_is_decided_in_this_method": false, "net_moment_μB_per_formula_unit": 0.0, "site_moments_μB": {"Ce": [0.93, -0.93]}, "list_of_orders": [{"order": "the ground state's order (spins opposed in all of the Ce–Ce pairs at 3.92 Å, none at 4.02 Å, half at 4.58 Å, all at 5.61 Å and half at 5.75 Å)", "energy_meV_per_magnetic_atom": -74}, {"order": "spins opposed in all of the Ce–Ce pairs at 3.92 Å, all at 4.02 Å, half at 4.58 Å, none at 5.61 Å and half at 5.75 Å", "energy_meV_per_magnetic_atom": -70}, {"order": "spins opposed in none of the Ce–Ce pairs at 3.92 Å, none at 4.02 Å, all at 4.58 Å, none at 5.61 Å and none at 5.75 Å", "energy_meV_per_magnetic_atom": -18.3}, {"order": "parallel spins", "energy_meV_per_magnetic_atom": 0}]}, "structure": {"cell": {"a": 17.456, "b": 3.956, "c": 4.002}, "sites": [["Ce", "4c", 0.146, 0.25, 0.2356], ["As", "4c", 0.0025, 0.25, 0.703], ["S", "4c", 0.3146, 0.25, 0.2351]], "relaxed_in": "r²SCAN", "starting_structure": "a calculated one from the Materials Project"}, "ground_state": {"method": "r²SCAN", "program": "dft", "energy_above_hull_meV_per_atom": 0}, "notes_on_the_results": {"notes": ["By their coarse meshes of k-points, the list's energies can be several meV off.", "The magnetic order is undecided, since the states that were compared may fill their orbitals differently. The values are for the one that ends lowest. Spins are opposed in all of the Ce–Ce pairs at 3.96 Å and in none at 4.00 Å. The spins form (010) layers 2.0 Å apart, two up and two down. The pairs that S bridges at over 140° are Ce–S–Ce at 5.63 Å (153°), all opposed.", "This is the lowest state found from ten collinear starts. The list's distances and energies, per Ce, are from rougher runs with fewer k-points, on the structure relaxed from parallel spins. With the two compared states relaxed and with the full k-points, this state lies 77 meV per Ce below parallel spins. The list leaves out further states, from +0.5 up.", "In our runs on such 4f spins, the parallel order and the best opposed one mostly lie within a few meV, so a difference this large probably comes from another filling of the 4f orbitals. So the order is in doubt."]}}